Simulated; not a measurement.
{"formula": "Ba3InRhO6", "space_group": "R-3c", "property": "Seebeck coefficient against doping and temperature", "of": {"carriers": "holes"}, "method": {"name": "Boltzmann equation at a constant relaxation time, on HSE06's bands with spin–orbit coupling, as our own script fitted them to its levels and r²SCAN's", "program": "The DFT code and BoltzTraP2 26.3.1", "known_error": "In our only tests with gaps over 1 eV in r²SCAN, on three oxides and TiCoSb, whose gaps reach 2.2 eV, it fell short of all 14 measured coefficients, typically by a third."}, "notes": ["BoltzTraP2 interpolated the bands from 131 k-points that symmetry leaves distinct, and misses further points near the edges by about 2 meV.", "Each mass is that of one parabolic band with as many holes and the same conductivity or Seebeck coefficient.", "The values without an axis are for grains of all orientations side by side.", "While one sign of carrier conducts, the coefficient depends on how the relaxation time changes with energy, and not on its length. The second set of values has scattering in proportion to the density of states, which in doped crystals missed measurements by more, nearly always falling short, and sometimes had the wrong sign.", "Doping only moves the Fermi level in the static crystal's bands, which is crude at 10²¹ per cm³. Phonon drag and polarons are left out, and whether the crystal can be so doped or so heated isn't calculated.", "The remaining notes are on the crystal's structure and ground state.", "The gap of an oxide of Zn, Cd, In or tetravalent Sn in r²SCAN is often half the real one."], "caution": "Some of these results are doubtful; see the notes after them.", "values": {"net_doping_per_cm3": [1e+18, 1e+19, 1e+20, 1e+21], "seebeck_coefficient_microvolt_per_K": {"300 K": [739, 541, 342, 144], "600 K": [785, 587, 388, 188], "900 K": [810, 612, 413, 213]}, "seebeck_coefficient_with_scattering_by_density_of_states_microvolt_per_K": {"300 K": [728, 530, 332, 135], "600 K": [772, 574, 375, 174], "900 K": [799, 601, 403, 203]}, "seebeck_coefficient_by_axis_microvolt_per_K": {"a": {"300 K": [708, 510, 311, 111], "600 K": [771, 572, 374, 180], "900 K": [812, 614, 415, 220]}, "c": {"300 K": [745, 547, 348, 150], "600 K": [788, 589, 390, 189], "900 K": [810, 612, 413, 212]}}, "conductivity_over_relaxation_time_1e18_per_ohm_m_s": {"300 K": [0.0072, 0.072, 0.71, 6.7], "600 K": [0.0057, 0.057, 0.56, 5.3], "900 K": [0.0044, 0.044, 0.44, 4.1]}, "conductivity_over_relaxation_time_by_axis_1e18_per_ohm_m_s": {"a": {"300 K": [0.0017, 0.017, 0.17, 1.3], "600 K": [0.0011, 0.011, 0.11, 0.95], "900 K": [0.00083, 0.0083, 0.082, 0.75]}, "c": {"300 K": [0.018, 0.18, 1.8, 17], "600 K": [0.015, 0.15, 1.5, 14], "900 K": [0.012, 0.12, 1.1, 11]}}, "fermi_level_below_the_valence_band_top_eV": {"300 K": [-0.17, -0.11, -0.05, 0.02], "600 K": [-0.38, -0.26, -0.14, -0.01], "900 K": [-0.61, -0.43, -0.26, -0.07]}, "conductivity_mass_in_electron_masses": {"300 K": [3.9, 3.9, 4.0, 4.2], "600 K": [5.0, 5.0, 5.0, 5.3], "900 K": [6.4, 6.4, 6.4, 6.9]}, "seebeck_mass_in_electron_masses": {"300 K": [6.7, 6.7, 6.6, 5.8], "600 K": [4.8, 4.8, 4.7, 4.3], "900 K": [3.9, 3.9, 3.8, 3.6]}, "highest_power_factor_over_relaxation_time_1e10_W_per_m_K2_s": {"300 K": 15, "600 K": 19, "900 K": 19}, "doping_at_that_power_factor_per_cm3": {"300 K": 7e+20, "600 K": 1e+21, "900 K": 1e+21}, "seebeck_coefficient_at_that_power_factor_microvolt_per_K": {"300 K": 177, "600 K": 191, "900 K": 213}, "gap_of_these_bands_eV": 3.39}, "structure": {"cell": {"a": 10.16, "c": 11.635}, "sites": [["Ba", "18e", 0.3678, 0, 0.25], ["In", "6a", 0, 0, 0.25], ["Rh", "6b", 0, 0, 0], ["O", "36f", 0.018, 0.1647, 0.3843]], "relaxed_in": "r²SCAN", "starting_structure": "a guess, made by putting other elements into another crystal's structure, and relaxing or resizing it with learned potentials"}, "ground_state": {"method": "r²SCAN", "program": "dft", "energy_above_hull_meV_per_atom": 0, "magnetic_order": "none"}, "notes_on_the_results": {"notes": ["The bands are r²SCAN's, corrected by a fit to HSE06's own levels at 36 k-points. Near the edges the fit misses a point that is left out of it by about 7 meV, on average.", "The bands have a gap of 3.39 eV, against a gap of 2.26 eV in r²SCAN with spin–orbit coupling.", "Within 0.3 eV of their top, the valence bands have maxima at the zone-boundary point k = (0.5, 0.5, 0) (one valley), at a point near k = (0.02, 0, 0.97) (2 valleys, 0.11 eV lower) and at Γ (one valley, 0.25 eV lower). Here k is in the reciprocal axes of the conventional cell. Valleys with a barrier of under 15 meV between them count as one.", "The highest power factor is sought among the dopings of 10¹⁷ to 10²¹ per cm³ that give the coefficient the carriers' own sign, and leave the Fermi level within 0.5 eV of the gap. At 900 K it is still rising at one of those limits."]}, "run_times": {"this_property": ["r²SCAN+SOC single point with band energies, 6 runs (22 atoms, 32 k-points): from 21 s (bands at 6 k-points) to 71 s (bands at 62 k-points) on 16 vCPUs (Intel Xeon), summing to 4.2 min.", "Gaussian-process model of a hybrid's correction to the bands, 3 runs: 1 to 2 s each on 4 vCPUs (Intel Xeon), summing to 5 s.", "HSE06+SOC single point with band energies, 5 runs (22 atoms, 3×3×3 k-mesh, bands at 6 k-points, light settings): 2.1 to 4.3 min each on 32 vCPUs, summing to 15 min.", "BoltzTraP2, band interpolation and Boltzmann transport (22 atoms, 12 bands, 131 irreducible k-points): 4 s on 4 vCPUs (Intel Xeon).", "BoltzTraP2, band interpolation and search for valleys (22 atoms, 12 bands, 131 irreducible k-points): 2 s on 4 vCPUs (Intel Xeon).", "Together these used 9.0 vCPU-hours."]}}